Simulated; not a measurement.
{"film": "RuAl", "face": "RuAl(100)", "precursor": "Ru(CO)5", "co_reactants": ["Al(CH3CH(CH2)CH3)3"], "abbreviations": {"CH3CH(CH2)CH3": "isobutyl, C4H9"}, "about": "A calculated cycle of thermal atomic layer deposition (ALD), in growth on one face of the film itself, so it says nothing of nucleation on another material. Its values are calculated, and use a measurement only where they say so. The precursor and the process may never have been tried, and volatility wasn't calculated. * marks an adsorbed species, (g) a gas and (s) a solid. Formulas show which atoms are joined, and no multiple bonds.", "caveat": "In rev-vdW-DF2's tests of this slab with Cl, CO and an adatom, a finer k-mesh than the energies' moved an energy of adsorption by up to 0.02 eV (0.9%), a wider cell (where the site was the same) by 0.02 eV (0.9%), and more held layers by 0.02 eV (1.2%), where the percentages are of those energies' mean size.", "series": ["Thermal ALD on RuAl(100) with Al(CH3CH(CH2)CH3)3, in which the metal's precursor changes", "Thermal ALD on RuAl(100) from Ru(CO)5, in which the co-reactant changes", "Thermal ALD from Ru(CO)5 and Al(CH3CH(CH2)CH3)3, in which the film or its face changes"], "conditions": "Ru(CO)5 at 10 Pa for 2 s, then Al(CH3CH(CH2)CH3)3 at 100 Pa for 10 s, each followed by 5 s in vacuum.", "method": {"slab": "The slab was cut from the crystal at rev-vdW-DF2's lattice (a = 2.993 Å), and is 8.8 Å thick, with its lowest 57% of atoms held and Al outermost. In rev-vdW-DF2 it had the lowest surface energy of 8 endings of 5 low-index faces that aren't polar, each in its smallest cell, at chemical potentials midway between those of the film's equilibria with its two neighbouring solids.", "dft": "Plane-wave PAW DFT in our DFT code. Each adsorbed fragment and each step was calculated alone on a slab about 11 to 14 Å wide. Learned potentials proposed poses and paths, and rev-vdW-DF2 gave the structures and the adsorbates' harmonic vibrations. r²SCAN+rVV10, optB88-vdW and RPBE are single points on those. optB88-vdW is close kin to rev-vdW-DF2, so their agreement shows little. RPBE has no dispersion, and can leave a molecule unbound on those structures, which acts as a false barrier to its landing, so its kinetics means little for bulky precursors.", "network": "The steps were listed by rule: the loss of each ligand, the scissions of small fragments, chosen transfers of H and of ligands, and the ways to volatile products. A step outside that list may be faster. A metal complex or silane that any of our cycles doses is taken only in the pose in which it lands, even where a step makes it on the face. Some have a form that is lower by 0.2 to about 2 eV, so such a step can be far too slow. A larger ligand breaks down only by the one or two routes that a rough search with the learned potential PET-MAD found easiest, and takes H in one order. That choice matters: for one Ru precursor, adding other cycles' carbon fragments cut the growth 7 to 600 times, and the precursor's own deposition thousands of times. The co-reactant by itself runs on all this cycle's steps, which depend on the precursor's ligands, so its own deposit, and whether growth counts as self-limited, can differ greatly between cycles on one face.", "rates": "Harmonic transition-state theory, on the adsorbates' own modes less a saddle's lowest, with those under 50 cm⁻¹ raised to that, and ideal gases with their full entropy. There's no tunnelling, and equivalent paths count once. Diffusion and a molecule's landing in its adsorbed state are assumed to have no barrier. An atom joins or leaves a solid, with no barrier, as a bare adatom. On a flat face a lone one usually lies well above the solid, so the last ligand may leave more easily at a real step or island. A metal atom can also do so with one of the face's O, as at a kink, and in a further run with one halogen. Either can give etching, which may or may not be real. Where DFT's layers of a compound film's own elements, or of Al or Zn, gather into islands, atoms also pass straight between those and the solids, which can speed etching as well as growth, though a step's values are a lone adatom's. Other atoms first have to leave theirs.", "simulation": "Our own mean-field rate equations, with 15 sites a nm² and nothing fitted to measurements, ran from the clean face for up to 100 cycles. Residues can go on building up for thousands, so even a growth that isn't marked as still changing may later fall, or stop. By-products never return, one with a metal, Si or B but no C or H leaves no faster than its vapour pressure in that functional allows (where it isn't also a reactant, and the calculated solids and 100 Pa of O2 can make it up; RPBE's is often many powers of ten above the others', and can give false etching), and the face keeps its structure. In a cycle, residues stay on top and block the face, and a solid that their chemical potentials favour is only noted. The precursor was also run by itself, on the steps that all its cycles on this face share, and once more with its metal's carbides, nitrides, oxides and phosphides free to grow and one atomic layer of the film within reach. Any carbon of its own can also become graphite, with no barrier, in a third such run, and in no other. In those three its own O, and its N except on a nitride, are crowded as its other fragments are. No other solid has a surface of its own, so the model can miss the growth of an oxide that ends a real window. The cycles ended sooner only where they repeated exactly, or were very slow to integrate. Any others are marked as still changing if their deposit varied by over 5% plus 0.005 atoms a nm² in the last 30, unless they swing. A swing's mean can depend on the time steps. The metal and each calculated compound of the film's two elements can grow, with no barrier to nucleation or to mixing, though a bare metal atom reaches a compound only through its pure solid, and one atomic layer of the earlier film can react in each cycle, or in the whole of a reactant's run by itself. Many windows rest on that depth. Bare foreign adatoms that are under 1e-20 a site name no solid, unless the face also holds islands of them, or bare carbon chains.", "crowding": "A fragment's binding weakens as in DFT's layers of it, or of one with the same two or more atoms other than H, and steeply beyond the densest, which a small cell can make too sharp for a large ligand. Any other, and NH3, is raised by the layer's spreading pressure times its van der Waals footprint, and if it's volatile by at most its binding. Any attraction in DFT's layers is left out, unless single atoms gather into islands. A gas with a calculated vapour pressure counts as volatile above 1e-4 Pa, a sharp switch that can itself start or stop the growth. Only this cycle's own layers lend their curves, so another cycle on this face may crowd the same fragment differently. A molecule that may lie on top of the layer takes almost no room, so one that evaporates slowly can pile up past a layer. A metal complex's saddle is raised as its reactants are, and any other by the mean of its two sides. There are no hydrogen bonds between unlike species, so NH3 and H2O are hindered too much. In 5678 of our rev-vdW-DF2 calculations of a fragment or a saddle in a layer of another, made after this rule was chosen, the mean rise was 0.52 eV, and 0.80 eV by this rule, whose mean error was 0.50 eV (77% of the rises' mean size). 40% of those layers were of O, CO, Cl or F, and 75% on pure metals. A full layer can jam, since a step's products need their whole size in it, which can give a false lack of growth. Growth can be very sensitive to those sizes: making one residue 7% smaller cut one cycle's a hundredfold, and giving fragments that differ only in H their own sizes, in place of one, moved some onsets by over 200 K, in several functionals alike. The model also assumes that H crowds only H, that bare metal atoms crowd only each other, that a co-reactant's own O, N, halogen, Si, B, Al or Zn species crowd only each other (but for O beside a halide or oxide precursor), and that all the rest crowd each other. In DFT's layers those groups do crowd each other. The assumption stands in for a real layer's defects and for reactions on top of it, so the groups' amounts can add up to more than a real face holds. One further run has a single group. Where a layer was calculated in two cells, and its lone fragment binds more strongly in the wider one than in the narrower, that gain is left out, as is any smaller repulsion."}, "checks_against_measurements": ["This model missed our pass mark against published processes (70% of each outcome right, and temperatures within 50 K, better than guessing their median and 75% in order). So did an earlier version, whose cases guided its changes. It ran at its own doses, on flat faces, and is fitted to no case, but wasn't built blind to any. Growth counted, self-limited or not, at any temperature that the paper tried, unless one foreign solid stayed favoured. The figures are rev-vdW-DF2's. Its new cases are too few for a pass. Of 6 processes that grew the metal, it grew it in 3, but all of those are just old cases with one more dose. In 6 that grew an oxide or a nitride, it grew no metal, but nothing else either. For 7 precursors, its temperatures of decomposition were a mean 219 K from the published ones (42% of the absolute temperature; +162 K with its sign), or 120 K (23%; +40 K) if their carbon can become graphite, against 85 K for guessing their median. Many of the published ones are only upper bounds, and one is disputed. On the old cases, which are no test of the changes, it grew the metal in 19 of the 24 that did (RPBE in 4, and rev-vdW-DF2 in 2 if every adsorbate crowds every other), and wrongly in 3 of the 11 that didn't. It was off by 78 K (16%; +58 K) in 18 lowest reported temperatures of growth, against 47 K for guessing, and by 267 K (50%; +255 K) in 8 of decomposition, or 126 K (24%; +37 K) with graphite, against 86 K. Temperatures outside 50 to 650 °C count as those ends, and without graphite 9 of the 15 precursors didn't decompose below 650 °C. Most of the processes that grew the metal burn the ligands of Ru, Rh or Ir, and none confirms the model's growth from a chloride, or of a silicide or an aluminide.", "Against the tabulated enthalpies of 26 whole reactions of 12 precursors (halides, carbonyls and RuO₄), for each molecule of precursor, the mean absolute error was 1.57 eV (47% of the mean size) in rev-vdW-DF2, 1.59 (47%) in r²SCAN+rVV10, 1.94 (57%) in optB88-vdW and 1.76 (52%) in RPBE. Every one was too far uphill in every method, so the methods' spread doesn't show this error. VASP repeated three of them in all but RPBE, and was a further 0.05 to 0.36 eV uphill (2% to 13% of the error). In rev-vdW-DF2, 93 differences between them of over 0.3 eV (5.1 on average) were 15% off, and 95% had the right sign. So rev-vdW-DF2 missed our pass mark (0.5 eV and 15%). For 3 that burn two precursors' ligands, the mean absolute error was 5.53 eV (8.9% of the mean size) in rev-vdW-DF2, 4.46 (7.1%) in r²SCAN+rVV10, 5.67 (9.1%) in optB88-vdW and 4.88 (7.8%) in RPBE. So rev-vdW-DF2 missed our pass mark (the same).", "Against 15 barriers of small molecules on Ru, Rh, Ir and NiAl, derived from measurements (three are those of functionals that match molecular beams, one of them RPBE), the mean absolute error was 0.41 eV (46% of the mean size) in rev-vdW-DF2, 0.50 (55%) in r²SCAN+rVV10, 0.35 (39%) in optB88-vdW and 0.16 (18%) in RPBE. On average rev-vdW-DF2 put the 7 from the gas 0.56 eV (77%) too low, the 5 splittings on the surface 0.29 eV (31%) too low and the 3 recombinations 0.28 eV (22%) too high. In rev-vdW-DF2, 29 differences between them of over 0.2 eV (0.87 on average) were 58% off, and 86% had the right sign. So rev-vdW-DF2 missed our pass mark (0.2 eV and 25%, with differences under 50% off and 85% right in sign). RPBE met it. Trends between faces are barely tested. No measured case had a halogen, a precursor or a large ligand, or was on Mo or a silicide.", "Against 9 binding energies of H, O and small molecules on Ru, Rh and Ir, derived from measurements, the mean absolute error was 0.33 eV (29% of the mean size) in rev-vdW-DF2, 0.49 (43%) in r²SCAN+rVV10, 0.33 (29%) in optB88-vdW and 0.29 (25%) in RPBE. In rev-vdW-DF2, all of them were too strong. RPBE's error is mostly that of NH₃ and two alkanes, which it binds too weakly or not at all. In rev-vdW-DF2, 7 differences between them of over 0.2 eV (0.61 on average) were 25% off, and 100% had the right sign. So rev-vdW-DF2 missed our pass mark (0.2 eV and 25%, with differences under 50% off and 85% right in sign). Trends between faces are barely tested. No measured case had a halogen, a precursor or a large ligand, or was on Mo or a compound."], "this_network": {"fragments": 60, "steps": {"with a saddle": 82, "with no saddle on their lowest proposed path": 1}, "layers": 13}, "how_steps_are_given": "Each functional's list is the reaction energy and the barrier (electronic, in eV), and log10 of the rate constant per second at 200, 300 and 400 °C. All are for the bare face, and count from reactants that lie apart, so crowding changes them. A rate is the constant times each reactant's coverage, and a landing's is for one site at its dose's pressure. The bonds and the prefactor are rev-vdW-DF2's, and the prefactor goes with the electronic barrier at 300 °C. The lists of fastest steps rank only scissions, chosen transfers and desorption, and not additions or most other reverse steps, which may be faster.", "cycle": {"simulation": "rev-vdW-DF2's at 400 °C", "outcome": "unlimited growth, off the film's composition, with solid C favoured; the co-reactant by itself, from the clean face, goes on depositing its own metal", "its last cycle's balance for each Ru atom, to two figures, without traces but with side reactions, which an endless supply of gas can make huge": "5.5e+06 Al(CH3CH(CH2)CH3)3(g) + Ru(CO)5(g) → 0.1 Ru4Al13(s) + 0.57 RuAl6(s) + 5.5e+06 Al(s) + 6500 CH3CH(CH3)CH3(g) + 1.6e+07 CH3C(CH2)CH3(g) + 0.084 CH3OH(g) + 4.7 CO(g) + 8.2e+06 H2(g) + 0.16 CH4(g) + 0.17 H2O(g)", "route": "One closed route along that cycle's net flows, for one unit of RuAl6. Others run beside it, so its net reaction needn't be the balance.", "net": {"reaction": "6 Al(CH3CH(CH2)CH3)3(g) + Ru(CO)5(g) → RuAl6(s) + 9 CH3CH(CH3)CH3(g) + 9 CH3C(CH2)CH3(g) + 5 CO(g)", "electronic energy, and free energy at 200, 300 and 400 °C with each gas at 1 bar, in eV": {"rev-vdW-DF2": [1.06, -10.9, -13.23, -15.52], "r²SCAN+rVV10": [1.33, -10.64, -12.97, -15.26], "optB88-vdW": [2.04, -9.92, -12.25, -14.54], "RPBE": [-2.55, -14.51, -16.84, -19.14]}, "agreement": "The functionals agree on the sign at 300 °C, where they differ by up to 4.59 eV, or 33% of its mean size.", "by_other_methods": {"about": "Enthalpy at 298 K, partly from measurement. The gases and the solid's free atoms are in each method, in Gaussians, with rev-vdW-DF2's vibrations. The atoms condense by their elements' measured enthalpies of sublimation (CRC Handbook, 2000), and a compound forms from its elements in rev-vdW-DF2. It has no spin–orbit coupling, whose lowering of a heavy atom would put deposition further downhill. No rate or simulation uses it. Against the tabulated enthalpies of 12 reductions of gaseous halides and oxides by H₂, the mean absolute error was 0.46 eV (20% of the mean size) in ωB97M-V, 0.55 (23%) in ωB97M(2) and 0.35 (15%) in CCSD(T). So ωB97M-V missed our pass mark (0.5 eV and 15%). On the 26 reactions by which the slabs' methods were checked, the mean absolute error was 0.72 eV (21% of the mean size) in ωB97M-V, 0.85 (25%) in ωB97M(2) and 0.32 (9.4%) in CCSD(T). On the 3 that burn ligands, the mean absolute error was 1.68 eV (2.7% of the mean size) in ωB97M-V, 1.68 (2.7%) in ωB97M(2) and 0.32 (2.1%) in CCSD(T) (on the 1 that gave a value). No scored case had Rh or Ir.", "enthalpy_at_25_°C_eV": {"CCSD(T)": -0.24, "ωB97M-V": 0.32, "ωB97M(2)": 0.8}}}, "doses": [{"dose": "Ru(CO)5", "sum": "Ru(CO)5(g) → Ru(CO)2* + 3 CO(g)", "steps": [{"step": "Ru(CO)5(g) → Ru(CO)5*", "rev-vdW-DF2": [-2.18, 0.0, 3.7, 3.7, 3.6], "r²SCAN+rVV10": [-2.3, 0.0, 3.7, 3.7, 3.6], "optB88-vdW": [-2.15, 0.0, 3.7, 3.7, 3.6], "RPBE": [-0.41, 0.0, 1.1, 0.4, 0.0]}, {"step": "Ru(CO)5* → Ru(CO)4* + CO*", "rev-vdW-DF2": [-0.32, 0.28, 11.8, 12.4, 12.8], "r²SCAN+rVV10": [-0.12, 0.5, 9.4, 10.4, 11.1], "optB88-vdW": [-0.45, 0.13, 13.0, 13.1, 13.1], "RPBE": [-1.0, 0.0, 13.0, 13.1, 13.1], "bonds_at_the_saddle": "Ru–C 2.49 Å", "log10_prefactor": 14.8}, {"step": "Ru(CO)4* → Ru(CO)3* + CO*", "rev-vdW-DF2": [-0.68, 0.03, 12.2, 12.2, 12.3], "r²SCAN+rVV10": [-0.74, 0.0, 12.5, 12.5, 12.5], "optB88-vdW": [-0.66, 0.03, 12.2, 12.2, 12.3], "RPBE": [-0.82, 0.03, 12.2, 12.2, 12.3], "bonds_at_the_saddle": "Ru–C 2.36 Å", "log10_prefactor": 12.5}, {"step": "Ru(CO)3* → Ru(CO)2* + CO*", "rev-vdW-DF2": [0.96, 1.55, -3.7, -0.9, 1.1], "r²SCAN+rVV10": [1.18, 1.76, -6.0, -2.8, -0.6], "optB88-vdW": [0.87, 1.52, -3.4, -0.7, 1.2], "RPBE": [0.83, 1.77, -6.1, -2.9, -0.6], "bonds_at_the_saddle": "Ru–C 3.48 Å", "log10_prefactor": 12.7}, {"step": "CO* → CO(g)", "times": "3", "rev-vdW-DF2": [0.86, 0.86, 6.8, 8.2, 9.2], "r²SCAN+rVV10": [0.86, 0.86, 6.7, 8.2, 9.1], "optB88-vdW": [0.88, 0.88, 6.6, 8.0, 9.0], "RPBE": [0.59, 0.59, 9.6, 10.5, 11.1], "log10_prefactor": 15.7}]}, {"dose": "Al(CH3CH(CH2)CH3)3", "sum": "6 Al(CH3CH(CH2)CH3)3(g) + Ru(CO)2* → RuAl6(s) + 9 CH3CH(CH3)CH3(g) + 9 CH3C(CH2)CH3(g) + 2 CO(g)", "steps": [{"step": "Al(CH3CH(CH2)CH3)3(g) → Al(CH3CH(CH2)CH3)3*", "times": "6", "rev-vdW-DF2": [-1.69, 0.0, 4.8, 4.7, 4.7], "r²SCAN+rVV10": [-1.83, 0.0, 4.8, 4.7, 4.7], "optB88-vdW": [-1.78, 0.0, 4.8, 4.7, 4.7], "RPBE": [0.21, 0.21, -4.2, -3.7, -3.3]}, {"step": "Al(CH3CH(CH2)CH3)3* → Al(CH3CH(CH2)CH3)2* + CH3CH(CH2)CH3*", "times": "6", "rev-vdW-DF2": [0.1, 0.71, 5.9, 7.3, 8.2], "r²SCAN+rVV10": [0.26, 1.01, 2.8, 4.7, 6.0], "optB88-vdW": [0.06, 0.62, 6.9, 8.1, 8.9], "RPBE": [-0.19, 0.34, 9.9, 10.5, 11.0], "bonds_at_the_saddle": "Al–C 3.27 Å", "log10_prefactor": 13.5}, {"step": "Al(CH3CH(CH2)CH3)2* → Al(CH3CH(CH2)CH3)* + CH3CH(CH2)CH3*", "times": "6", "rev-vdW-DF2": [0.31, 0.6, 6.8, 7.9, 8.7], "r²SCAN+rVV10": [0.58, 0.89, 3.7, 5.4, 6.5], "optB88-vdW": [0.34, 0.56, 7.3, 8.3, 9.0], "RPBE": [0.12, 0.57, 7.2, 8.2, 8.9], "bonds_at_the_saddle": "Al–C 3.29 Å", "log10_prefactor": 13.2}, {"step": "Al(CH3CH(CH2)CH3)* → Al* + CH3CH(CH2)CH3*", "times": "6", "rev-vdW-DF2": [-0.26, 0.13, 11.2, 11.4, 11.6], "r²SCAN+rVV10": [-0.08, 0.36, 8.8, 9.4, 9.8], "optB88-vdW": [-0.33, 0.05, 12.0, 12.1, 12.1], "RPBE": [-0.33, 0.23, 10.1, 10.5, 10.8], "bonds_at_the_saddle": "Al–C 3.20 Å", "log10_prefactor": 12.6}, {"step": "CH3CH(CH2)CH3* → CH3C(CH2)CH3* + H*", "times": "9", "rev-vdW-DF2": [0.45, 0.93, 4.1, 5.7, 6.8], "r²SCAN+rVV10": [0.73, 1.0, 3.4, 5.1, 6.3], "optB88-vdW": [0.37, 0.91, 4.3, 5.8, 6.9], "RPBE": [0.59, 0.98, 3.5, 5.2, 6.4], "bonds_at_the_saddle": "C–H 2.07 Å", "log10_prefactor": 13.8}, {"step": "CH3CH(CH2)CH3* + H* → CH3CH(CH3)CH3*", "times": "9", "rev-vdW-DF2": [-0.11, 1.35, -1.5, 1.0, 2.7], "r²SCAN+rVV10": [-0.34, 1.16, 0.5, 2.6, 4.2], "optB88-vdW": [-0.03, 1.51, -3.3, -0.5, 1.5], "RPBE": [-0.25, 1.49, -3.0, -0.3, 1.7], "bonds_at_the_saddle": "C–H 1.53 Å", "log10_prefactor": 12.8}, {"step": "CH3CH(CH3)CH3* → CH3CH(CH3)CH3(g)", "times": "9", "rev-vdW-DF2": [0.37, 0.37, 11.6, 12.1, 12.4], "r²SCAN+rVV10": [0.38, 0.38, 11.5, 12.0, 12.3], "optB88-vdW": [0.44, 0.44, 10.7, 11.4, 11.8], "RPBE": [-0.13, 0.0, 13.0, 13.1, 13.1], "log10_prefactor": 15.3}, {"step": "CH3C(CH2)CH3* → CH3C(CH2)CH3(g)", "times": "9", "rev-vdW-DF2": [0.82, 0.82, 8.7, 10.2, 11.2], "r²SCAN+rVV10": [0.66, 0.66, 10.5, 11.6, 12.4], "optB88-vdW": [0.92, 0.92, 7.6, 9.3, 10.5], "RPBE": [0.01, 0.01, 13.0, 13.1, 13.1], "log10_prefactor": 17.4}, {"step": "Ru(CO)2* → Ru(CO)* + CO*", "rev-vdW-DF2": [1.45, 2.0, -8.7, -5.1, -2.5], "r²SCAN+rVV10": [1.65, 2.22, -11.1, -7.0, -4.2], "optB88-vdW": [1.36, 1.98, -8.6, -5.0, -2.4], "RPBE": [1.35, 2.21, -11.0, -7.0, -4.1], "bonds_at_the_saddle": "Ru–C 3.40 Å", "log10_prefactor": 12.5}, {"step": "Ru(CO)* → Ru* + CO*", "rev-vdW-DF2": [1.42, 1.91, -8.1, -4.6, -2.2], "r²SCAN+rVV10": [1.49, 1.99, -9.0, -5.4, -2.8], "optB88-vdW": [1.35, 1.91, -8.1, -4.6, -2.2], "RPBE": [1.37, 2.17, -10.9, -7.0, -4.2], "bonds_at_the_saddle": "Ru–C 3.42 Å", "log10_prefactor": 12.2}, {"step": "CO* → CO(g)", "times": "2", "values": "as above"}, {"step": "Ru* → Ru(s)", "reaction_energy_eV": {"rev-vdW-DF2": -1.54, "r²SCAN+rVV10": -1.83, "optB88-vdW": -1.37, "RPBE": -1.11}}, {"step": "1/6 Ru(s) + Al* → 1/6 RuAl6(s)", "times": "6", "reaction_energy_eV": {"rev-vdW-DF2": -1.14, "r²SCAN+rVV10": -1.45, "optB88-vdW": -1.07, "RPBE": -1.1}}]}]}, "competing_reactions": {"fastest_steps_of_each_reactant_and_ligand": {"Ru(CO)5*": [{"step": "Ru(CO)5* → Ru(CO)4* + CO*", "values": "as above"}, {"step": "Ru(CO)5* → Ru(CO)5(g)", "rev-vdW-DF2": [2.18, 2.18, -3.3, 0.8, 3.6], "r²SCAN+rVV10": [2.3, 2.3, -4.6, -0.4, 2.6], "optB88-vdW": [2.15, 2.15, -3.0, 1.0, 3.7], "RPBE": [0.41, 0.41, 13.0, 13.1, 13.1], "log10_prefactor": 19.9}], "Al(CH3CH(CH2)CH3)3*": [{"step": "Al(CH3CH(CH2)CH3)3* → Al(CH3CH(CH2)CH3)2* + CH3CH(CH2)CH3*", "values": "as above"}, {"step": "Al(CH3CH(CH2)CH3)3* → Al(CH3CH(CH2)CH3)3(g)", "rev-vdW-DF2": [1.69, 1.69, 1.8, 4.8, 6.9], "r²SCAN+rVV10": [1.83, 1.83, 0.3, 3.6, 5.9], "optB88-vdW": [1.78, 1.78, 0.9, 4.1, 6.3], "RPBE": [-0.21, 0.0, 13.0, 13.1, 13.1], "log10_prefactor": 19.7}], "CO*": [{"step": "CO* → CO(g)", "values": "as above"}, {"step": "CO* → C* + O*", "rev-vdW-DF2": [-0.47, 0.68, 4.5, 5.7, 6.5], "r²SCAN+rVV10": [-0.29, 0.87, 2.5, 4.0, 5.1], "optB88-vdW": [-0.59, 0.61, 5.3, 6.3, 7.0], "RPBE": [-0.27, 1.0, 1.1, 2.9, 4.1], "bonds_at_the_saddle": "C–O 2.13 Å", "log10_prefactor": 11.7}], "CH3CH(CH2)CH3*": [{"step": "CH3CH(CH2)CH3* → CH3C(CH2)CH3* + H*", "values": "as above"}]}, "the_precursor_alone": {"about": "One dose and purge of the precursor on the clean face at 400 °C, in rev-vdW-DF2's simulation.", "gases_given_off_less_taken_up_per_nm2": {"CO(g)": 11, "Ru(CO)5(g)": -3.7}, "left_on_each_nm2": {"Ru(CO)2*": 3.6, "Ru(CO)*": 0.071}, "one_of_its_routes": "Ru(CO)5(g) → Ru(CO)2* + 3 CO(g)", "steps": [{"step": "Ru(CO)5(g) → Ru(CO)5*", "values": "as above"}, {"step": "Ru(CO)5* → Ru(CO)4* + CO*", "values": "as above"}, {"step": "Ru(CO)4* → Ru(CO)3* + CO*", "values": "as above"}, {"step": "Ru(CO)3* → Ru(CO)2* + CO*", "values": "as above"}, {"step": "CO* → CO(g)", "times": "3", "values": "as above"}]}, "by_thermodynamics": {"about": "Each reactant's most favourable overall reaction by itself or with the film, whatever its rate, among the calculated solids and this network's gases, by rev-vdW-DF2's free energy at 300 °C.", "Ru(CO)5": {"reaction": "10/3 RuAl(s) + Ru(CO)5(g) → 5/3 Al2O3(s) + 13/3 Ru(s) + 5 C(s)", "electronic energy, and free energy at 200, 300 and 400 °C with each gas at 1 bar, in eV": {"rev-vdW-DF2": [-15.84, -13.68, -13.25, -12.81], "r²SCAN+rVV10": [-16.92, -14.76, -14.33, -13.89], "optB88-vdW": [-16.55, -14.39, -13.96, -13.52], "RPBE": [-11.03, -8.86, -8.43, -8.0]}, "agreement": "The functionals agree on the sign at 300 °C, where they differ by up to 5.90 eV, or 47% of its mean size."}, "Al(CH3CH(CH2)CH3)3": {"reaction": "2 RuAl(s) + Al(CH3CH(CH2)CH3)3(g) → Ru2Al3(s) + 21/4 C(s) + 27/4 CH4(g)", "electronic energy, and free energy at 200, 300 and 400 °C with each gas at 1 bar, in eV": {"rev-vdW-DF2": [-3.47, -7.3, -8.0, -8.69], "r²SCAN+rVV10": [-3.66, -7.48, -8.19, -8.87], "optB88-vdW": [-3.37, -7.19, -7.9, -8.58], "RPBE": [-3.77, -7.59, -8.3, -8.98]}, "agreement": "The functionals agree on the sign at 300 °C, where they differ by up to 0.40 eV, or 5% of its mean size."}}, "decomposition_in_the_gas": {"method": "Single points in Gaussian bases in our DFT code, on PBE0-D3(BJ) structures, for the single steps that a search with the learned potential OrbMol-v2 found likeliest. Saddles have transition-state theory's rates, and bonds that break without one a ceiling, from rejoining at every collision. The rates are for 10 Pa of the vapour in 100 Pa of N2, and are forward ones alone, so less is lost where the products rejoin. Surfaces, chains and routes of several steps aren't counted, and can be far faster. Against 5 measured rates of silanes' and aluminium alkyls' eliminations at high pressure, the rates were off by a mean factor of 18.1 in ωB97M-V, 19.8 in PBE0-D3(BJ) and 86.0 in r²SCAN-D4. As free-energy barriers, in ωB97M-V, 8 differences between them of over 0.2 eV (0.68 on average) were 29% off, and 100% had the right sign. So ωB97M-V missed our pass mark (tenfold, with differences under 50% off and 85% right in sign). No transition metal's rate was checked, nor the slowing at low pressure. These rates aren't in the simulation.", "Ru(CO)5": {"fastest_at_400_°C": "Ru(CO)5 → Ru(CO)4 + CO", "log10 of a ceiling on the calculated channels' forward rate per second at 200, 300 and 400 °C": {"ωB97M-V": [3.6, 5.0, 5.8], "PBE0-D3(BJ)": [2.6, 4.4, 5.4], "r²SCAN-D4": [2.2, 4.2, 5.2], "ωB97M(2)": [2.8, 4.5, 5.4], "CCSD(T)": [3.7, 5.1, 5.8]}}, "Al(CH3CH(CH2)CH3)3": {"fastest_at_400_°C": "Al(CH3CH(CH2)CH3)3 → AlH(CH3CH(CH2)CH3)2 + CH3C(CH2)CH3", "doubts": ["Some of these results are doubtful; see the notes after them."], "log10 of the calculated channels' forward rate per second at 200, 300 and 400 °C": {"ωB97M-V": [1.4, 3.6, 5.1], "PBE0-D3(BJ)": [2.2, 4.3, 5.7], "r²SCAN-D4": [3.6, 5.4, 6.4], "ωB97M(2)": [1.1, 3.3, 4.9], "CCSD(T)": [1.1, 3.3, 4.9]}, "notes_on_the_results": {"doubts": ["This molecule is one of the check's. At 140 °C and high pressure, ωB97M-V's rate for single molecules is 280 times too fast."]}}}}, "simulated_growth": {"about": "Simulated every 25 °C. Growth is the metal's atoms a nm² in the last cycle, and counts from 0.15. It's unlimited, as in chemical vapour deposition, if it's over 30 or if a dose of the precursor by itself still deposits over a quarter as much after 200 to 1,900 s of it, on the shared steps, which lack any traps or routes that this cycle's add. That deposit may then still be changing, by tenfold or more. What one reactant deposits otherwise is named at about that share, and etching is a net loss of the metal. Such rates assume an endless supply of gas. Self-limited growth needn't be saturated, since the cycle may clear the residues that stop a reactant by itself. A window is where growth is self-limited, the metal's share of the deposit is within 9 at.% of the film's, the precursor doesn't go on depositing with its residues, and no foreign solid is named. One is named only if it's favoured at the end of every dose (in unlimited growth, of the precursor's), among the elements and the incomplete set of compounds, nearly all binary, that were calculated. The face also has to hold over one atom a nm² of each of its foreign elements, even if only in whole ligands, so a solid may be favoured within a window too. Of several, the one that gains most for each of its atoms is named, though another may be more stable. All four functionals put every checked deposition from a halide, a carbonyl or RuO4 too far uphill, by about half of its enthalpy's mean size, so a lack of growth, or etching, may be false even where they agree.", "doubt": "Any metal from the precursor by itself grows at this compound face's rates, though it would soon cover the face, so such growth may be false. The precursor's carbon has no sink in the model's main runs, so any that stays shuts the face, and limits the growth by assumption. A lack of deposition by the precursor alone, or a window's upper end, is therefore no sign that it's stable. In the other limit, if its carbon can also become graphite with no barrier, which may be too easy, the precursor alone first goes on depositing at 425 °C in rev-vdW-DF2. Only bare C atoms and chains become graphite, so any other fragments can jam the face, and delay that by over 100 K.", "rev-vdW-DF2": {"outcomes": {"50 to 200 °C": "no growth of RuAl, with solid C favoured; the co-reactant by itself, from the clean face, goes on depositing its own metal", "225 to 325 °C": "no growth of RuAl, with solid Al2O3 favoured; the co-reactant by itself, from the clean face, goes on depositing its own metal", "350 to 375 °C": "the cycles deposit an excess of the co-reactant's metal, with solid Al2O3 favoured; the co-reactant by itself, from the clean face, goes on depositing its own metal", "400 to 425 °C": "unlimited growth, off the film's composition, with solid C favoured; the co-reactant by itself, from the clean face, goes on depositing its own metal", "450 to 550 °C": "unlimited growth, off the film's composition, with solid Al2O3 favoured; the co-reactant by itself, from the clean face, goes on depositing its own metal", "575 to 650 °C": "unlimited growth, off the film's composition, with solid C favoured; the co-reactant by itself, from the clean face, goes on depositing its own metal"}, "°C": [100, 150, 200, 250, 300, 350, 400], "Ru in a cycle": [0, 0, 0, 0, 0, 0.0087, 0.17], "Al in a cycle": [0, 0, 0, 0, 0.016, 23, 950000], "Ru from the precursor alone, with no sink for its carbon": [0, 0, 0, 0, 0, 0, 0.056], "Ru from the precursor alone, if its residues can form solids, and its carbon graphite, with no barrier": [0, 0, 0, 0, 0, 0, 0.056], "atoms from Al(CH3CH(CH2)CH3)3 alone, in one dose after a long exposure of the clean face": [26, 740, 12000, 110000, 710000, 3500000, 6800000], "still_changing_in_the_last_cycle": "350 °C", "C left in broken ligands by its first dose": [0.017, 0.026, 0.016, 0.0086, 0, 0, 0], "at_325_°C_where_the_cycles_give_no_growth": {"left_on_each_nm2": {"Al*": 8.3, "Ru(CO)2*": 3.5, "Ru(CO)*": 0.29}, "most_limiting_step": "Ru(CO)* → Ru* + CO*, in the dose and purge of Al(CH3CH(CH2)CH3)3. Its barrier on the bare face is 1.91 eV. Made ten times faster both ways, it raises the growth a few cycles later from 0.00075 to 0.0064, the most of 17 tried that pile up no residue. Over the last 20 of 200 more cycles the mean growth is 0.0033 with that haste, and 0.0016 without. It makes a bare adatom, which real growth may not need."}}, "r²SCAN+rVV10": {"outcomes": {"50 °C": "no growth of RuAl, with solid C favoured", "75 to 275 °C": "no growth of RuAl, with solid C favoured; the co-reactant by itself, from the clean face, goes on depositing its own metal", "300 °C": "no growth of RuAl, with solid Al2O3 favoured; the co-reactant by itself, from the clean face, goes on depositing its own metal", "325 to 350 °C": "no growth of RuAl, with solid C favoured; the co-reactant by itself, from the clean face, goes on depositing its own metal", "375 to 400 °C": "no growth of RuAl, with solid Al2O3 favoured; the co-reactant by itself, from the clean face, goes on depositing its own metal", "425 to 450 °C": "the cycles deposit an excess of the co-reactant's metal, with solid Al2O3 favoured; the co-reactant by itself, from the clean face, goes on depositing its own metal", "475 to 550 °C": "unlimited growth, off the film's composition, with solid C favoured; the co-reactant by itself, from the clean face, goes on depositing its own metal", "575 to 625 °C": "unlimited growth, off the film's composition, with solid Al2O3 favoured; the co-reactant by itself, from the clean face, goes on depositing its own metal", "650 °C": "unlimited growth, off the film's composition, with solid C favoured; the co-reactant by itself, from the clean face, goes on depositing its own metal"}, "°C": [100, 150, 200, 250, 300, 350, 400], "Ru in a cycle": [0, 0, 0, 0, 0, 0, 0.0051], "Al in a cycle": [0, 0, 0, 0, 0, 0.0077, 0.96], "Ru from the precursor alone, with no sink for its carbon": [0, 0, 0, 0, 0, 0, 0], "Ru from the precursor alone, if its residues can form solids, and its carbon graphite, with no barrier": [0, 0, 0, 0, 0, 0, 0], "atoms from Al(CH3CH(CH2)CH3)3 alone, in one dose after a long exposure of the clean face": [2.9, 95, 2000, 23000, 180000, 690000, 1400000], "still_changing_in_the_last_cycle": "400 °C", "C left in broken ligands by its first dose": [0, 0, 0, 0, 0, 0, 0], "at_400_°C_where_the_cycles_give_no_growth": {"left_on_each_nm2": {"Al*": 6.6, "Ru(CO)2*": 3.6, "Ru(CO)*": 0.16}, "most_limiting_step": "Ru(CO)2* → Ru(CO)* + CO*, in the dose and purge of Al(CH3CH(CH2)CH3)3. Its barrier on the bare face is 2.22 eV. Made ten times faster both ways, it raises the growth a few cycles later from 0.0051 to 0.015, the most of 14 tried that pile up no residue. Over the last 20 of 200 more cycles the mean growth is 0.041 with that haste, and 0.0053 without."}}, "optB88-vdW": {"outcomes": {"50 °C": "no growth of RuAl, with solid C favoured", "75 to 175 °C": "no growth of RuAl, with solid C favoured; the co-reactant by itself, from the clean face, goes on depositing its own metal", "200 to 325 °C": "no growth of RuAl, with solid Al2O3 favoured; the co-reactant by itself, from the clean face, goes on depositing its own metal", "350 to 375 °C": "the cycles deposit an excess of the co-reactant's metal, with solid Al2O3 favoured; the co-reactant by itself, from the clean face, goes on depositing its own metal", "400 to 425 °C": "unlimited growth, off the film's composition, with solid C favoured; the co-reactant by itself, from the clean face, goes on depositing its own metal", "450 to 550 °C": "unlimited growth, off the film's composition, with solid Al2O3 favoured; the co-reactant by itself, from the clean face, goes on depositing its own metal", "575 to 650 °C": "unlimited growth, off the film's composition, with solid C favoured; the co-reactant by itself, from the clean face, goes on depositing its own metal"}, "°C": [100, 150, 200, 250, 300, 350, 400], "Ru in a cycle": [0, 0, 0, 0, 0, 0.011, 0.21], "Al in a cycle": [0, 0, 0, 0, 0.012, 57, 660000], "Ru from the precursor alone, with no sink for its carbon": [0, 0, 0, 0, 0, 0, 0.068], "Ru from the precursor alone, if its residues can form solids, and its carbon graphite, with no barrier": [0, 0, 0, 0, 0, 0, 0.068], "atoms from Al(CH3CH(CH2)CH3)3 alone, in one dose after a long exposure of the clean face": [11, 340, 5900, 59000, 410000, 2100000, 7200000], "still_changing_in_the_last_cycle": "350 °C", "C left in broken ligands by its first dose": [0.14, 0.23, 0.12, 0.054, 0.026, 0.012, 0.0094], "at_325_°C_where_the_cycles_give_no_growth": {"left_on_each_nm2": {"Al*": 9.2, "Ru(CO)2*": 3.4, "Ru(CO)*": 0.39, "Al(CH3CH(CH2)CH3)2*": 0.092}, "most_limiting_step": "Ru(CO)* → Ru* + CO*, in the dose and purge of Al(CH3CH(CH2)CH3)3. Its barrier on the bare face is 1.91 eV. Made ten times faster both ways, it raises the growth a few cycles later from 0.001 to 0.0086, the most of 17 tried that pile up no residue. Over the last 20 of 200 more cycles the mean growth is 0.0044 with that haste, and 0.0021 without. It makes a bare adatom, which real growth may not need."}}, "RPBE": {"outcomes": {"50 to 475 °C": "no growth of RuAl, with solid C favoured", "500 to 650 °C": "unlimited growth, off the film's composition, with solid C favoured"}, "°C": [100, 150, 200, 250, 300, 350, 400], "Ru in a cycle": [0, 0, 0, 0, 0, 0, 0], "Al in a cycle": [0, 0, 0, 0, 0, 0, 0], "Ru from the precursor alone, with no sink for its carbon": [0, 0, 0, 0, 0, 0, 0], "Ru from the precursor alone, if its residues can form solids, and its carbon graphite, with no barrier": [0, 0, 0, 0, 0, 0, 0], "C left in broken ligands by its first dose": [0, 0, 0, 0, 0, 0, 0], "at_400_°C_where_the_cycles_give_no_growth": {"left_on_each_nm2": {"Ru(CO)2*": 3.3, "Ru(CO)*": 0.5}, "most_limiting_step": "Ru(CO)* → Ru* + CO*, in the dose and purge of Al(CH3CH(CH2)CH3)3. Its barrier on the bare face is 2.17 eV. Made ten times faster both ways, it raises the growth a few cycles later from 0.0007 to 0.0066, the most of 7 tried that pile up no residue. Over the last 20 of 200 more cycles the mean growth is 0.0055 with that haste, and 0.0017 without. It makes a bare adatom, which real growth may not need."}}, "rev-vdW-DF2, if every adsorbate crowds every other": {"50 to 75 °C": "no growth of RuAl, with solid C favoured", "100 to 225 °C": "no growth of RuAl, with solid C favoured; the co-reactant by itself, from the clean face, goes on depositing its own metal", "250 to 375 °C": "no growth of RuAl, with solid Al2O3 favoured; the co-reactant by itself, from the clean face, goes on depositing its own metal", "400 to 550 °C": "unlimited growth, off the film's composition, with solid Al2O3 favoured; the co-reactant by itself, from the clean face, goes on depositing its own metal", "575 to 650 °C": "unlimited growth, off the film's composition, with solid C favoured; the co-reactant by itself, from the clean face, goes on depositing its own metal"}}, "one_simulated_cycle": {"about": "Cycle 69 of rev-vdW-DF2's simulation at 400 °C, on each nm². Only the largest amounts are given.", "doses": [{"dose": "Ru(CO)5", "gases_given_off_less_taken_up": {"CO(g)": 0.63, "Ru(CO)5(g)": -0.17}, "left_after_its_purge": {"Al*": 8.5, "Ru(CO)2*": 2.8, "Ru(CO)*": 1.3}, "change_in_solids": {"Al(s)": -0.22, "RuAl6(s)": 0.037}}, {"dose": "Al(CH3CH(CH2)CH3)3", "gases_given_off_less_taken_up": {"CH3C(CH2)CH3(g)": 2800000, "H2(g)": 1400000, "Al(CH3CH(CH2)CH3)3(g)": -950000, "CH3CH(CH3)CH3(g)": 1100, "CO(g)": 0.19, "H2O(g)": 0.03, "CH4(g)": 0.028}, "left_after_its_purge": {"Al*": 8.6, "Ru(CO)2*": 2.6, "Ru(CO)*": 1.3}, "change_in_solids": {"Al(s)": 950000, "RuAl6(s)": 0.062}}]}, "simulated_window_up_to_400_°C": {"rev-vdW-DF2": "none", "r²SCAN+rVV10": "none", "optB88-vdW": "none", "RPBE": "none", "agreement": "No functional has one.", "rev-vdW-DF2, if every adsorbate crowds every other": "none"}}